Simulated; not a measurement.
{"formula": "FeRhIr2", "space_group": "I4/mmm", "property": "plasma frequency and Fermi velocity", "method": {"name": "r²SCAN", "program": "The DFT code and BoltzTraP2 26.3.1", "known_error": "In our tests on 28 metals, its plasma frequencies missed the measured ones by 13% in the median and were mostly too high, most of all in the magnets Fe and FeSn, at 1.7 and 2.6 times the measured."}, "notes": ["BoltzTraP2 interpolated the bands from 2041 irreducible k-points. The sums over the Fermi surface are at 300 K, without spin–orbit coupling. The plasma frequency is Drude's, unscreened. All electrons are taken to have one mean free path λ, which isn't calculated. Correlations that make electrons heavier are left out.", "These are the figures of the magnetic order that is given, and can change much with that order.", "The remaining notes are on the crystal's structure and ground state.", "r²SCAN puts the magnetic metals Cr, Fe and Co too low in energy beside many of their compounds, so one that has been made can seem unstable, most of all where that element is among its competing phases.", "r²SCAN can give a metal moments that are too large, or that the real one lacks, and can choose the wrong order."], "values": {"plasma_frequency_eV": 5.7, "rms_fermi_velocity_1e5_m_per_s": 4.88, "resistivity_times_mean_free_path_1e-16_ohm_m2": 8.09, "lowest_plasma_frequency_eV": 5.13, "highest_plasma_frequency_eV": 5.96, "resistivity_times_mean_free_path_along_best_axis_1e-16_ohm_m2": 7.91, "resistivity_times_mean_free_path_along_worst_axis_1e-16_ohm_m2": 8.48, "spin_polarisation_of_current_percent": 5}, "structure": {"cell": {"a": 3.807, "c": 7.54}, "sites": [["Fe", "2a", 0, 0, 0], ["Rh", "2b", 0, 0, 0.5], ["Ir", "4d", 0, 0.5, 0.25]], "relaxed_in": "r²SCAN", "starting_structure": "a calculated one from the Alexandria database"}, "ground_state": {"method": "r²SCAN", "program": "dft", "energy_above_hull_meV_per_atom": 36, "magnetic_order": "ferromagnetic"}, "notes_on_the_results": {"notes": ["The plasma frequency is 5.96 eV in the ab plane and 5.13 along c, with a root mean square of 5.70.", "The resistivity times λ is 7.91 × 10⁻¹⁶ Ω m² in the ab plane and 8.48 along c, with a harmonic mean of 8.09.", "The mean plasma frequency is 4.13 eV for the majority spin and 3.92 eV for the minority spin, which add in squares. In these sums the two spins have 0.29 and 0.42 states per eV and atom, with root-mean-square velocities of 5.53 and 4.37 × 10⁵ m/s. With one relaxation time, the current's spin polarisation is 5%, in favour of the majority spin."]}, "run_times": {"this_property": ["r²SCAN single point with band energies, 9 runs (4 atoms, 3,888 k-points, spin-polarised): from 10 s to 17 s (both of those: bands at 320 k-points) on 16 vCPUs, summing to 1.8 min.", "BoltzTraP2, band interpolation and Boltzmann transport, 4 runs (4 atoms, 11 bands): from 14 s (301 irreducible k-points) to 38 s (2,041 irreducible k-points) on 4 vCPUs (AMD EPYC), summing to 84 s.", "Together these used 35 vCPU-minutes."]}}